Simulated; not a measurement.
{"step": "Ir(EtCp)(cod)* → Ir(cyclo[C(CHCH3)CHCHCHCH])(cod)* + H*", "covered_by": "NH*, 6 in the cell, or 3.7 a nm²", "abbreviations": {"EtCp": "ethylcyclopentadienyl, C7H9", "cod": "1,5-cyclooctadiene, C8H12"}, "face": "Ir(111)", "about": "Part of a network of reactions for the thermal atomic layer deposition of Ir on itself. The slab was cut from the crystal at rev-vdW-DF2's lattice (a = 3.859 Å), and is 11.1 Å thick, with its lowest 67% of atoms held. In rev-vdW-DF2's tests of this slab with Cl, CO and an adatom, a finer k-mesh than the energies' moved an energy of adsorption by up to 0.02 eV (1.0%), a wider cell (where the site was the same) by 0.05 eV (2.3%), and more held layers by 0.06 eV (2.9%), where the percentages are of those energies' mean size.", "method": "Plane-wave PAW DFT in our DFT code. rev-vdW-DF2 made the structures and vibrations, from starts that learned potentials proposed, and r²SCAN+rVV10, optB88-vdW and RPBE are single points on those structures. optB88-vdW is close kin to rev-vdW-DF2, so their agreement shows little. RPBE has no dispersion, so it binds large fragments too weakly, to the slab and to each other. A star marks what is adsorbed. Energies are electronic, with no zero-point energy unless they say so. PET-MAD ran with D3 dispersion. The slab is Ir150, with its lowest 100 atoms held, in a cell of 1.61 nm² by 32.5 Å, with a dipole correction. Its k-mesh is 2×2 shifted for structures and 3×3 shifted for energies, which are extrapolated from a Gaussian smearing of 0.2 eV. Each energy had a search for lower electronic states. rev-vdW-DF2's also tested for a magnet, and the other methods have spin only where it found one. In a bond or a structure the slab's atoms are marked (s) and the layer's (l), and z is from the slab's highest atom under the layer alone. Atoms count as bonded within 1.22 times the sum of their covalent radii plus 0.1 Å, and hollows of different stacking aren't told apart. Wavenumbers are with the slab held still, so by the reduced mass the stretch of a bond to one of its atoms is too low, by up to about half where that atom is much the lighter. The layer is held still too, so the stretch of a heavy atom's bond to one of its light atoms can be several times too low. The layer's copies are spectators, and whatever the equation names is added to them. Every structure has that same count, which stay whole on the slab but are arranged anew, and its energy is taken against the layer alone, as its own search arranged it, which needn't be the lowest way. What is added can squeeze the spectators into the rest of a small cell, which can cost more than on a wide face at this coverage. Only a metal atom that is added, bare or in a complex, may bond to spectators, and not if one of its ligands is their like. Any other bond to one counts as another species, and so as another step. Whether such a layer would form, or last at a process's temperature, isn't tested here. Each reactant and product is at its lowest found, in a cell of its own with the whole layer. But Ir(EtCp)(cod)* was sought by landing the free molecule, so a lower form may lie behind a barrier. A path may pass through such a form, and the values still count from the given one.", "the_layer_alone_in_rev-vdW-DF2": {"copies_by_their_bonds": {"N to 3 Ir": 6}}, "search": "The learned potential PET-MAD began 18 scans and 40 guesses with the bonds half made, tried tops in 112 further arrangements of the spectators, and refined the lowest. DFT tried 3 of its lowest paths, and a lower one may exist. Moves between sites, of the spectators too, are taken to be faster than the step.", "known_errors": ["Against 15 barriers of small molecules on Ru, Rh, Ir and NiAl, derived from measurements (three are those of functionals that match molecular beams, one of them RPBE), the mean absolute error was 0.41 eV (46% of the mean size) in rev-vdW-DF2, 0.50 (55%) in r²SCAN+rVV10, 0.35 (39%) in optB88-vdW and 0.16 (18%) in RPBE. On average rev-vdW-DF2 put the 7 from the gas 0.56 eV (77%) too low, the 5 splittings on the surface 0.29 eV (31%) too low and the 3 recombinations 0.28 eV (22%) too high. In rev-vdW-DF2, 29 differences between them of over 0.2 eV (0.87 on average) were 58% off, and 86% had the right sign. So rev-vdW-DF2 missed our pass mark (0.2 eV and 25%, with differences under 50% off and 85% right in sign). RPBE met it. Trends between faces are barely tested. No measured case had a halogen, a precursor or a large ligand, or was on Mo or a silicide.", "In all 26 whole reactions that were checked against tabulated enthalpies (of metal halides, carbonyls and RuO₄), all four methods put the way from the gaseous precursor to the film too far uphill, by a mean 1.6 to 1.9 eV a molecule (47% to 57% of the mean size). Their spread doesn't show this error, and how it's shared among the steps is unknown.", "That check is of clean faces. Among spectators only two values were checked, water's binding among O on Ru and CO's barrier to burning among O on Rh (with 0.44 of a layer, against the measured 0.5), and the mean absolute error was 0.18 eV (20% of the mean size) in rev-vdW-DF2, 0.33 (37%) in r²SCAN+rVV10, 0.18 (21%) in optB88-vdW and 0.27 (30%) in RPBE. These are too few for a pass.", "A lower arrangement may exist. A fragment that is no step's reactant has seldom had such a start.", "Of 161 random states and tops on covered faces, a search twice as long from another seed found one lower by over 0.1 eV for 29 (18%), by 1.12 eV at most, and only a higher one for 25. It found one for 1 of the 2 that had none.", "In 14 random cases with no spin in the narrower cells, VASP's r²SCAN+rVV10 gave the saddles' heights over their two ends within 0.008 eV of this program's on average (1.0% of their mean size), and 0.04 eV at worst."], "outcome": "The top is a saddle that was converged on DFT's forces, with a negative curvature along its mode. DFT relaxations from its two sides gave the structures before and after it. Those could stop at 0.05 eV/Å, so either may be a shelf and no true minimum.", "top_above_the_reactants_eV": {"covered": {"rev-vdW-DF2": 1.0, "r²SCAN+rVV10": 0.85, "optB88-vdW": 1.19}, "clean": {"rev-vdW-DF2": 0.54, "r²SCAN+rVV10": 0.43, "optB88-vdW": 0.67, "RPBE": 1.11}}, "top_above_the_free_molecule_eV": {"covered": {"rev-vdW-DF2": -0.13, "r²SCAN+rVV10": -0.55, "optB88-vdW": -0.17, "RPBE": 1.86, "range": "2.41 eV, 356% of their mean size (0.42 eV without RPBE)", "signs": "differ, but only by RPBE's"}, "clean": {"rev-vdW-DF2": -0.8, "r²SCAN+rVV10": -1.22, "optB88-vdW": -0.79, "RPBE": 1.36}}, "rise_of_the_top_from_the_clean_face_eV": {"rev-vdW-DF2": 0.67, "r²SCAN+rVV10": 0.67, "optB88-vdW": 0.62, "RPBE": 0.5, "range": "0.17 eV, 28% of their mean size (0.05 eV without RPBE)", "signs": "agree"}, "rates": {"about": "By transition-state theory, at kT/h over the highest in free energy of the top and the two sides, with no tunnelling, diffusion or count of equivalent paths. Where two fragments meet, a constant is per site, and is to be multiplied by both coverages. The adsorbate's atoms vibrate harmonically on a rigid slab, with imaginary modes and those under 50 cm⁻¹ raised to that, which understates the entropy of what is loosely bound. They leave out the layer's own vibrations and the entropy of its arrangements. The products apart have no energy here, so no rise to them is counted.", "°C": [200, 300, 400], "forward": {"rev-vdW-DF2_zero_point_change_to_the_top_eV": -0.2, "rev-vdW-DF2_prefactor_over_the_top_at_300_°C_per_s": "5.8e+12", "log10_rate_constant_per_s": {"rev-vdW-DF2": [4.1, 5.7, 6.8], "r²SCAN+rVV10": [5.7, 7.0, 8.0], "optB88-vdW": [2.1, 4.0, 5.4], "RPBE": [-1.3, 1.2, 3.0], "range": [7.0, 5.8, 5.0], "range_without_RPBE": [3.6, 3.0, 2.6]}}, "from_the_gas": {"about": "Of an ideal gas that is trapped at every collision, and then either leaves or takes this step, on 15 sites a nm². It assumes a free way to where the path begins, which may be a ready hole in the layer, so the real chance may be orders of magnitude lower.", "collisions_per_site_and_s_at_10_Pa": [4100.0, 3700.0, 3400.0], "log10_chance_per_collision_if_the_way_in_is_free": {"rev-vdW-DF2": [-3.0, -3.3, -3.4], "r²SCAN+rVV10": [0.0, -0.1, -0.4], "optB88-vdW": [-2.5, -2.9, -3.1], "RPBE": [-24.1, -20.7, -18.3], "range": [24.1, 20.6, 17.9], "range_without_RPBE": [3.0, 3.2, 3.0]}}}, "in_rev-vdW-DF2": {"apart": {"Ir(EtCp)(cod)*": "it lies clear of the slab"}, "along_the_path": {"before": {"eV_against_the_top_on_the_structures_mesh": -0.71, "parting_C6–H8_Å": 1.12, "bonded": "no bond to the slab"}, "top": {"eV_against_the_top_on_the_structures_mesh": 0.0, "parting_C6–H8_Å": 1.46, "bonded": "C to 1 Ir (×2); H to 1 Ir"}, "after": {"eV_against_the_top_on_the_structures_mesh": -0.68, "parting_C6–H8_Å": 2.37, "bonded": "C to 1 Ir (×2); H to 3 Ir"}}, "at_the_top": {"bonds_to_the_slab_Å": {"C6–Ir(s)": [2.44], "H8–Ir(s)": [1.66], "C16–Ir(s)": [2.35]}, "own_bonds_Å": {"C2–C6": 1.52, "Ir1–C9": 2.36, "C6–C9": 1.47, "Ir1–C10": 2.29, "C9–C10": 1.44, "Ir1–C12": 2.25, "C10–C12": 1.43, "Ir1–C14": 2.18, "C12–C14": 1.43, "Ir1–C16": 2.42, "C9–C16": 1.46, "C14–C16": 1.47, "Ir1–C18": 2.12, "Ir1–C20": 2.13, "C18–C20": 1.44, "C20–C22": 1.52, "C22–C25": 1.54, "Ir1–C28": 2.12, "C25–C28": 1.52, "Ir1–C30": 2.14, "C28–C30": 1.44, "C30–C32": 1.53, "C18–C35": 1.52, "C32–C35": 1.54}, "bader_charge_e": 0.14, "bader_charges_e": {"Ir1": 0.51, "C2": 0.03, "C6": -0.06, "C9": -0.06, "C10": -0.1, "C12": -0.07, "C14": -0.12, "C16": -0.13, "C18": -0.08, "C20": -0.08, "C22": 0.05, "C25": 0.06, "C28": -0.08, "C30": -0.1, "C32": 0.06, "C35": 0.06}, "work_function_eV": {"the_layer_alone": 4.24, "with_it": 3.59}, "wavenumbers_cm-1": "845i 26 31 42 49 53 61 90 131 155 157 166 176 219 240 252 258 263 293 312 329 375 389 406 421 461 484 490 513 536 565 594 622 678 687 761 772 787 799 804 815 821 833 861 866 879 881 883 945 956 960 976 979 989 989 1011 1025 1043 1052 1060 1073 1111 1139 1154 1161 1165 1191 1213 1217 1220 1266 1279 1283 1310 1310 1325 1334 1340 1341 1352 1364 1401 1411 1418 1426 1428 1429 1433 1441 1467 1889 2892 2896 2920 2924 2945 2952 2955 2955 2976 2980 2982 2985 2993 3012 3015 3016 3049 3119 3138 3150", "to_the_nearest_spectators_Å": ["H5–H(l) 2.39", "H13–H(l) 3.25", "C16–N(l) 3.39"]}}, "notes": ["Ir(EtCp)(cod)* is bound differently on the clean face (C to 1 Ir), so the two faces' values are of unlike states.", "In RPBE the reactant lies above the free molecule at this structure, so barriers and rates from that state mean little there."], "doubts": ["The barrier to getting through the layer from the gas has no estimate here, and may be what limits this step."], "run_times": ["a search for a fragment's layers with the learned potential PET-MAD (200 atoms): 5,851 s on 16 vCPUs (AMD EPYC).", "anneals by molecular dynamics, and relaxations with a learned potential, and not DFT (162 atoms): 202 s on one shared H100.", "relaxations with a learned potential, and not DFT (162 atoms): 1 s on one shared H100.", "rev-vdW-DF2 relaxation of a slab in our DFT code, 5 runs (162 atoms): 199 to 295 s each on 16 vCPUs (AMD EPYC).", "a run of our DFT code that needed more memory, 3 runs (162 to 199 atoms): 325 to 349 s each on 16 vCPUs (AMD EPYC).", "rev-vdW-DF2 single point on a slab in our DFT code, with a search for lower electronic states, 2 runs (162 atoms): 862 to 880 s each on 32 vCPUs (AMD EPYC).", "a search for a fragment's poses with the learned potential PET-MAD (187 atoms): 888 s on 16 vCPUs (AMD EPYC).", "a search for a step's saddles with the learned potential PET-MAD, 2 runs (187 to 199 atoms): 1,340 to 3,675 s each on 16 vCPUs (AMD EPYC, Intel Xeon).", "a search for a fragment's poses among spectators with the learned potential PET-MAD (199 atoms): 1,334 s on 16 vCPUs (Intel Xeon).", "rev-vdW-DF2 search for a saddle and its ends in our DFT code, with the learned potential PET-MAD choosing the steps (199 atoms): 4,899 s on 16 vCPUs (Intel Xeon).", "r²SCAN+rVV10 single point on a slab in our DFT code, with a search for lower electronic states, 2 runs (162 to 199 atoms): 817 to 1,064 s each on 16 vCPUs (AMD EPYC).", "optB88-vdW single point on a slab in our DFT code, with a search for lower electronic states, 2 runs (162 to 199 atoms): 295 to 320 s each on 16 vCPUs (AMD EPYC).", "RPBE single point on a slab in our DFT code, with a search for lower electronic states, 2 runs (162 to 199 atoms): 247 to 385 s each on 16 vCPUs (AMD EPYC).", "rev-vdW-DF2 single point on a slab in our DFT code, with a search for lower electronic states (162 atoms): 137 s on 16 vCPUs (AMD EPYC).", "a run of our DFT code that needed more memory (199 atoms): 1,473 s on 32 vCPUs (Intel Xeon).", "rev-vdW-DF2 single point on a slab in our DFT code, with a search for lower electronic states (199 atoms): 1,319 s on 60 vCPUs (Intel Xeon).", "rev-vdW-DF2 force constants of an adsorbate by finite differences in our DFT code, 7 runs (199 atoms): 1,952 to 10,328 s each on 16 vCPUs (AMD EPYC, Intel Xeon)."]}